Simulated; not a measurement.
{"formula": "Rh2ZrIn", "space_group": "Fm-3m", "property": "magnetic ordering temperature, exchange couplings and magnons", "method": {"name": "r²SCAN linear response, with a classical Monte Carlo", "program": "The DFT code and UppASD 6.0.2"}, "notes": ["The spins are turned slightly, with all the electrons free to relax, and the energy is mapped on E = −Σ J e·e over pairs of unit vectors, so a positive J favours parallel spins.", "The Curie–Weiss temperature is much rougher than an ordering temperature, and can have the wrong sign where couplings compete.", "A coupling's neighbours are the number of such pairs that an atom of its first site has, on average."], "caution": "Some of these results are doubtful; see the notes after them.", "values": {"curie_temperature_K": 65, "mean_field_temperature_K": 84, "curie_weiss_temperature_K": 84, "model_keeps_the_order": true, "magnon_bandwidth_meV": 366, "mean_spins_with_what_they_induce_μB": {"Rh": 0.24}, "chief_couplings": [{"pair": "Rh–Rh", "distance_Å": 3.24, "neighbours": 6, "J_meV": 3.43}, {"pair": "Rh–Rh", "distance_Å": 4.58, "neighbours": 12, "J_meV": -0.73}, {"pair": "Rh–Rh", "distance_Å": 6.47, "neighbours": 6, "J_meV": 1.56}, {"pair": "Rh–Rh", "distance_Å": 7.23, "neighbours": 24, "J_meV": -0.12}, {"pair": "Rh–Rh", "distance_Å": 7.93, "neighbours": 24, "J_meV": 0.05}, {"pair": "Rh–Rh", "distance_Å": 9.71, "neighbours": 6, "J_meV": 0.31}, {"pair": "Rh–Rh", "distance_Å": 9.71, "neighbours": 24, "J_meV": 0.01}, {"pair": "Rh–Rh", "distance_Å": 16.18, "neighbours": 6, "J_meV": -0.31}, {"pair": "Rh–Rh", "distance_Å": 16.18, "neighbours": 24, "J_meV": 0.0}]}, "structure": {"cell": {"a": 6.471}, "sites": [["Rh", "8c", 0.25, 0.25, 0.25], ["Zr", "4a", 0, 0, 0], ["In", "4b", 0.5, 0.5, 0.5]], "relaxed_in": "r²SCAN", "starting_structure": "a calculated one from the Open Quantum Materials Database"}, "ground_state": {"method": "r²SCAN", "program": "dft", "energy_above_hull_meV_per_atom": 25, "magnetic_order": "ferromagnetic", "kind_of_order_is_decided_in_this_method": false}, "notes_on_the_results": {"notes": ["No d or f shell in it has a moment of over 0.25 μB, so the model takes the atoms with the largest moments for its spins. Such moments needn't act as rigid spins, so its temperatures may be far off.", "In this calculation it is a metal.", "All of one atom's couplings add up to: Rh +21.7 meV. The model fades them out between 12 and 24 Å, and each sum is of the faded ones, though the chief couplings are given whole.", "In the model this order is stable against every small turn, so no spiral, canting or other order lies lower.", "Moments this small change their size as they turn, which the model leaves out, so the temperatures may be wrong by a factor of two or more. Couplings that oppose this order cancel 46% of those that favour it. The Monte Carlo's figure is sensitive to errors in that share.", "The magnons are from linear spin-wave theory without anisotropy, and the stiffness D of ħω = Dq² is 617 meV Å². That is an exchange stiffness A of 1.7 pJ/m. But the long waves depend too much on distant couplings for that to be given as a value. The higher magnons would be broadened by the electrons' spin flips. The model holds these small moments at a fixed size, so its magnons may be far off.", "The response is on a k-mesh of 1,331 points, with a smearing of 0.1 eV.", "A metal's distant couplings converge slowly. In our test on 142 metals of up to 16 atoms, by the force theorem, a k-mesh 1.5 times as fine, with the couplings faded out by 36 Å, changed the mean-field temperature by a median 1%. It changed those stiffnesses and magnon speeds that we would give as values by a median 3%, and one in ten by over 14%, and it reversed the order's stability against small turns in 9 of the metals.", "The remaining notes are on the crystal's structure and ground state.", "The crystal lies 25 meV per atom above another structure of this formula, one from OQMD in space group I4/mmm.", "The magnetic order is undecided, since the lowest states are too close to rank with confidence. DFT often gives a metal weak moments that the real one lacks, so this one's may not be real."]}, "run_times": {"this_property": ["r²SCAN single point (4 atoms, 6×6×6 k-mesh, spin-polarised, light settings): 5 s on 4 vCPUs (AMD EPYC).", "r²SCAN single point with exchange couplings (4 atoms, 11×11×11 k-mesh, spin-polarised): 2.8 min on 4 vCPUs (Intel Xeon).", "UppASD, classical Heisenberg Monte Carlo temperature scan with the model's ground state and spin waves (2 spins and 1,742 couplings per cell, supercells of some thousands of spins): 4.7 min on 4 vCPUs (Intel Xeon).", "Together these used 30 vCPU-minutes."]}}